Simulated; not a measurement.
{"formula": "Li2Cd2O3", "space_group": "C2/m", "property": "refractive index and optical absorption", "method": {"name": "r²SCAN by independent particles, moved to HSE06's gap, without excitons, local fields, phonons or spin–orbit coupling", "program": "dft", "known_error": "In our tests on 54 crystals with direct gaps over 1.2 eV, it missed the refractive index measured below the gap by 3% on average, while Abbe numbers were about a quarter too high, and absorption near the edge was often only half the measured."}, "notes": ["The onsets share the error of HSE06's gap. In our tests on 31 oxides and halides of Zn, Cd, Ga, In, Ge, Sn or Sb, HSE06's gap was nearly always narrower than the measured one, by 0.55 eV on average.", "The remaining notes are on the crystal's structure and ground state.", "The gap of an oxide of Zn, Cd, In or tetravalent Sn in r²SCAN is often half the real one."], "caution": "Some of these results are doubtful; see the notes after them.", "structure": {"cell": {"a": 10.584, "b": 3.208, "c": 5.357, "beta": 114.81}, "sites": [["Li", "4i", 0.1795, 0, 0.3288], ["Cd", "4i", 0.395, 0, 0.1558], ["O", "2a", 0, 0, 0], ["O", "4i", 0.2103, 0, 0.7044]], "relaxed_in": "r²SCAN", "starting_structure": "a calculated one from the Alexandria database"}, "values": {"refractive_index_at_long_wavelengths": 2.06, "electronic_permittivity": 4.26, "refractive_index_at_589_nm": 2.18, "refractive_index_at_589_nm_by_polarisation": {"at 37° from c": 2.07, "at 12° from a": 2.24, "along b": 2.24}, "birefringence_at_long_wavelengths": 0.134, "birefringence_at_589_nm": 0.172, "abbe_number": null, "onset_of_direct_absorption_at_1_per_μm_eV": 2.63, "onset_above_band_gap_eV": 0.98, "onset_of_direct_absorption_at_10_per_μm_eV": 3.18, "direct_absorption_at_589_nm_per_μm": 0.033, "efficiency_of_an_ideal_solar_cell_0.5_μm_thick_by_direct_absorption_percent": 6.6}, "ground_state": {"method": "r²SCAN", "program": "dft", "energy_above_hull_meV_per_atom": 55, "magnetic_order": "none"}, "notes_on_the_results": {"notes": ["Every transition is moved up by 0.83 eV, which makes the least direct gap 1.82 eV, as in HSE06. The band gap in HSE06 is 1.64 eV, and without phonons nothing is absorbed between the two.", "The transition across r²SCAN's least direct gap, at Γ, is forbidden or nearly so: its Kane energy 2|p|²/m is under 0.01 eV. The first transition at that point whose mean Kane energy is 1 eV or more lies 1.18 eV higher.", "Direct absorption that is under 1 per μm, but can still matter in a thick piece, begins at the least direct gap of 1.82 eV.", "Some polarisation reaches 1 per μm at 2.51 eV, and at 2.83 eV all of them do, a spread of 0.33 eV. The first polarisation lies nearly perpendicular to the ab plane and the last at 4° from a, 89° apart.", "Up to 9 eV, the mean ε₂, smoothed by 0.1 eV, has peaks of 3.3 at 5.4 eV, 3.7 at 6.8 eV and 3.3 at 7.9 eV.", "Light of 589 nm lies above the direct gap, so the index there is the real part of a complex one, which we haven't tested and which can change fast with the wavelength. The mean index rises by 0.1445 from 656 to 486 nm, for an Abbe number of 8.2, which doesn't count, since the crystal absorbs at or near those wavelengths.", "Sunlight (AM1.5G) offers 24.3 mA/cm² above the band gap of 1.64 eV, of which a film 500 nm thick on a mirror, with no reflection at its front, absorbs 5.5 by direct transitions. With only the radiative loss of a perfect absorber with that gap, a film's efficiency would be 6.6%.", "The remaining notes are on the crystal's structure and ground state.", "Learned potentials relaxed some other structures of this formula and put them higher, and DFT didn't calculate them, so one may still be lower."]}, "run_times": {"this_property": ["HSE06 single point with band energies (7 atoms, 225 k-points, bands at 6 k-points): 18 s on 16 vCPUs (Intel Xeon).", "r²SCAN single point with independent-particle optics (7 atoms, 432 k-points, 52 bands, k·p interpolation between the k-points): 48 s on 4 vCPUs (Intel Xeon).", "r²SCAN single point with independent-particle optics (7 atoms, 432 k-points, 1 k-point for the optics, 10 empty bands): 13 s on 4 vCPUs (Intel Xeon).", "Together these used 8.9 vCPU-minutes."]}}